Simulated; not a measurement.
{"property": "cleavage", "host": "Rh", "host_structure": "fcc", "plane": "(2 1 1)", "series": ["The cleavage of fcc Rh", "The cleavage of fcc crystals on (2 1 1)"], "definition": "The work of separation is the energy to part the crystal at a cut, per unit area, and so is the sum of the two new faces' energies. The rigid one moves the two sides apart with no atom relaxed, and the traction is its slope with the opening. The cut is the one with the lowest relaxed work that was found in the plane's own cell, and the lowest work also counts any wider cell that was searched. Griffith's toughness is the stress intensity at which a sharp mode-I crack on this plane releases the lowest work, by anisotropic elasticity in plane strain. It is given as a range over the directions of the crack's front. It leaves out lattice trapping and plastic flow, so a ductile metal's real toughness is far higher. The z axis is the plane's normal, so a slab's upper face is (2 1 1).", "method": "r²SCAN in VASP 6.6.1 (a patched build), on 20 atoms that are 15.5 Å thick, in a cell of 2.69 × 6.58 Å, with about 12.5 Å of vacuum once they're apart. The learned potential PET-MAD ranked 1 cut of the plane's own cell, and searched the lowest for other forms, in 32 relaxations from shakes and bursts of heat. It searched 3 doubled cells likewise, for reconstructions and stepped cuts, in 165 more. r²SCAN then relaxed the starts that are listed, and every value and structure here is DFT's. No atom was added or removed, and a reconstruction of a longer period would be missed. Proposed forms in which a layer peels off, or a whole dense plane of a clean face slides onto other sites, were left out, since in a metastable crystal they begin another phase. The slab's middle, with 6 of its atoms, was held as in the crystal. The rest was relaxed on 72 k-points, and the energy is on 180 k-points, with Methfessel–Paxton smearing of 0.16 eV and, where its faces differ, a dipole correction. A relaxation had that only if the slab has a gap and its two vacuum levels differ by over 1 eV. The closed cell has the same points in the plane, and its cut was opened by lengthening its third vector, with fewer points along that as it opens, which can move the curve's tail by up to 3% of the work. All values are from plane waves to 600 eV and the PAW dataset Rh_sv_GW. Stresses were corrected for the basis's Pulay stress. Moments, parallel on each face, were tried on any d elements among the atoms that lose bonds. A magnetic state is given if it's over 4 meV lower, so where moments are just setting in, a traction can be too high by a few per cent of the peak. PBEsol, RPBE and r²SCAN+rVV10 repeated the key energies, and the traction at r²SCAN's peak, as single points on its structures, strained to their own lattices, but for r²SCAN+rVV10, which is on r²SCAN's. The other functionals had the starting moments of r²SCAN's magnetic states, and tried no others. Bader's charges are from critic2. Neighbours are listed out to 3.28 Å, or to 1.22 times the nearest one's distance if that is more, and gaps are those on the k-mesh. There is no spin–orbit coupling, zero-point motion or temperature.", "known_errors": "The main method missed its check against published measurements, most of them taken from abstracts or at second hand: Griffith's toughness was off by 64% (1.3 MPa√m) at the median of 12 measured planes of metallic crystals, and too low in 9, as plastic flow adds to the real one, and the order was right in 60% of the pairs whose measurements differ by over 30%. The plane of lowest toughness was one that is seen to cleave most readily in 36 of 47 crystals. In a sample of planes, a finer k-mesh or a thicker slab moved the work by under 1%, but by 3% where a face reconstructs deeply. Single points in a second code, our DFT code, on the same structures gave most works within 2%, and all within about 4%. With dispersion a slab still attracts its images: twice the vacuum raised such functionals' works by up to 0.013 J/m², which is 3% of a layered crystal's. A harder search of the wider cells was then added wherever a wider form competes, except in metallic elements, but such a plane may have a still lower one. The traction is that of the cut of the lowest rigid work, and on the learned potential another cut's peak is over 10% lower in 4% of planes.", "doubts": ["Some of these results are doubtful; see the notes after them."], "rigid_work_of_separation_J_per_m2": {"r2SCAN": 5.36, "PBEsol": 5.83, "RPBE": 4.37, "r2SCAN+rVV10": 6.19}, "relaxed_work_of_separation_J_per_m2": {"r2SCAN": 5.22, "PBEsol": 5.66, "RPBE": 4.23, "r2SCAN+rVV10": 6.03}, "agreement_on_the_lowest_work": "The methods span 1.8 J/m², or 34% of their mean size.", "peak_traction_GPa": {"r2SCAN": 33.3, "PBEsol": 36.4, "RPBE": 28.7, "r2SCAN+rVV10": 35.8}, "agreement_on_the_traction": "The methods span 7.7 GPa, or 23% of their mean size.", "opening_at_the_peak_r2SCAN_ang": 0.51, "Griffith_toughness_r2SCAN_MPa_sqrt_m": [1.52, 1.55], "stiffness_along_the_normal_r2SCAN_GPa": 521, "cut": {"bonds_broken_in_the_cell": "10 Rh–Rh of 2.69 Å", "outermost_atoms": "1 Rh on both faces", "gap_between_its_atomic_planes_ang": 0.78, "bonds_broken_per_nm2": 56.5, "rigid_work_per_broken_bond_r2SCAN_eV": 0.59}, "perfect_crystal_r2SCAN": {"space_group": "Fm-3m (225)", "conventional_cell_to_which_the_indices_refer": {"a_ang": 3.8}, "atoms": [{"element": "Rh", "neighbours_ang": "12 Rh at 2.687", "bader_charge_e": 0.0}]}, "rigid_opening_r2SCAN": {"columns": ["opening_ang", "energy_J_per_m2", "traction_GPa", "largest_moment_muB"], "rows": ["0 | 0.0 | -0.03 | –", "0.15 | 0.166 | 20.0 | –", "0.3 | 0.551 | 29.8 | –", "0.45 | 1.028 | 33.0 | –", "0.51 | 1.228 | 33.3 | –", "0.6 | 1.526 | 32.8 | –", "0.8 | 2.158 | 30.3 | –", "1.05 | 2.862 | 25.8 | –", "1.4 | 3.647 | 19.2 | 0.53", "1.9 | 4.409 | 11.7 | 0.69", "2.6 | 4.976 | 5.26 | 0.76", "3.6 | 5.269 | 1.37 | 0.79", "apart | 5.357 | – | 0.8"]}, "starts_on_the_coarser_mesh_r2SCAN": [{"start": "the rigid cut", "work_J_per_m2": 5.22, "ended": "as the one given"}, {"start": "a shake of the best", "work_J_per_m2": 5.22}], "relaxed_slab_r2SCAN": {"work_function_eV": 4.83, "outermost_atoms_of_either_face": [{"element": "Rh", "depth_ang": 0.0, "moved_outwards_ang": -0.14, "moved_sideways_ang": 0.06, "neighbours_ang": "2 Rh at 2.588, 2 Rh at 2.630, 1 Rh at 2.646, 2 Rh at 2.687", "bader_charge_e": -0.06}, {"element": "Rh", "depth_ang": 0.71, "moved_outwards_ang": -0.08, "moved_sideways_ang": 0.01, "neighbours_ang": "4 Rh at 2.633, 2 Rh at 2.651, 1 Rh at 2.664, 2 Rh at 2.687", "bader_charge_e": -0.01}, {"element": "Rh", "depth_ang": 1.37, "moved_outwards_ang": 0.04, "moved_sideways_ang": 0.01, "neighbours_ang": "2 Rh at 2.636, 1 Rh at 2.646, 2 Rh at 2.687, 1 Rh at 2.700, 4 Rh at 2.714", "bader_charge_e": -0.03}, {"element": "Rh", "depth_ang": 2.21, "moved_outwards_ang": -0.03, "moved_sideways_ang": 0.0, "neighbours_ang": "2 Rh at 2.588, 3 Rh at 2.656, 1 Rh at 2.664, 2 Rh at 2.687, 4 Rh at 2.717", "bader_charge_e": 0.04}], "structure": {"cell_ang": [[2.687, 0.0, 0.0], [0.0, 6.582, 0.0], [0.0, 0.0, 27.2]], "atoms_ang": ["Rh 1.344 -2.251 6.395", "Rh 2.687 -4.395 7.110", "Rh 4.031 -6.568 7.763", "Rh 5.374 -8.773 8.605", "Rh 6.718 -10.999 9.395", "Rh 8.061 -13.179 10.118", "Rh 9.405 -15.352 10.900", "Rh 10.749 -17.552 11.680", "Rh 12.092 -19.746 12.456", "Rh 13.436 -21.940 13.231", "Rh 14.779 -24.134 14.007", "Rh 16.123 -26.329 14.783", "Rh 17.466 -28.523 15.559", "Rh 18.810 -30.722 16.339", "Rh 20.154 -32.896 17.120", "Rh 21.497 -35.076 17.843", "Rh 22.841 -37.302 18.633", "Rh 24.184 -39.507 19.476", "Rh 25.528 -41.679 20.129", "Rh 26.871 -43.824 20.844"]}}, "notes_on_the_results": {"doubts": ["From either of two starts, a single point for PBEsol's value kept under half the moments of the state that it repeats, so it may be another magnetic state's.", "From either of two starts, a single point for RPBE's value kept under half the moments of the state that it repeats, so it may be another magnetic state's.", "r²SCAN gave the host's atoms at the faces moments of up to 0.8 μB, though the crystal isn't a magnet. It tends to overstate metals' magnetism."]}, "run_times": ["r²SCAN relaxation of the crystal, in VASP (1 atoms): 168 s on 16 vCPUs (AMD EPYC).", "a search of cuts and their faces on the learned potential PET-MAD (20 atoms): 112 s on 16 vCPUs (AMD EPYC).", "r²SCAN relaxation of a slab, in VASP (20 atoms): 4,926 s on 16 vCPUs (AMD EPYC).", "r²SCAN trial of moments, in VASP (20 atoms): 7,524 s on 16 vCPUs (AMD EPYC).", "r²SCAN relaxation of a slab, from a shake, in VASP (20 atoms): 9,027 s on 16 vCPUs (AMD EPYC).", "r²SCAN single point of the closed cell, in VASP (20 atoms): 5,737 s on 16 vCPUs (AMD EPYC).", "r²SCAN single point of a slab, in VASP, 2 runs (20 atoms): 6,391 to 7,566 s each on 16 vCPUs (AMD EPYC).", "r²SCAN single point of a partly opened cut, in VASP, 11 runs (20 atoms): 3,241 to 23,445 s each on 16 vCPUs (AMD EPYC, Intel Xeon).", "PBEsol relaxation of the crystal, in VASP (1 atoms): 27 s on 16 vCPUs (AMD EPYC).", "PBEsol single point of the closed cell, in VASP (20 atoms): 3,906 s on 16 vCPUs (AMD EPYC).", "PBEsol single point of a slab, in VASP, 3 runs (20 atoms): 2,645 to 5,231 s each on 16 vCPUs (AMD EPYC, Intel Xeon).", "PBEsol single point of a partly opened cut, in VASP (20 atoms): 2,213 s on 16 vCPUs (Intel Xeon).", "RPBE relaxation of the crystal, in VASP (1 atoms): 35 s on 16 vCPUs (AMD EPYC).", "RPBE single point of the closed cell, in VASP (20 atoms): 4,810 s on 16 vCPUs (AMD EPYC).", "RPBE single point of a slab, in VASP, 3 runs (20 atoms): 1,735 to 7,278 s each on 16 vCPUs (AMD EPYC).", "RPBE single point of a partly opened cut, in VASP (20 atoms): 2,155 s on 16 vCPUs (Intel Xeon).", "r²SCAN+rVV10 single point of the closed cell, in VASP (20 atoms): 7,053 s on 16 vCPUs (Intel Xeon).", "r²SCAN+rVV10 single point of a slab, in VASP, 2 runs (20 atoms): 4,243 to 8,070 s each on 16 vCPUs (AMD EPYC).", "r²SCAN+rVV10 single point of a partly opened cut, in VASP (20 atoms): 3,922 s on 16 vCPUs (AMD EPYC).", "a search of faces in a wider cell on the learned potential PET-MAD, 3 runs (40 atoms): 261 to 286 s each on 16 vCPUs (AMD EPYC).", "r²SCAN phonons and stiffness of the unstrained crystal, in VASP (32 atoms): 3,901 s on 32 vCPUs (AMD EPYC)."]}